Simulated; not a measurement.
{"formula": "SrMg3Ni", "space_group": "Pm-3m", "property": "electric field gradients and quadrupole couplings", "method": {"name": "r²SCAN", "program": "dft", "known_error": "In our tests on 74 crystals, 83 quadrupole couplings of various elements lay typically 10% from the measured ones, and within 25% four times in five, though small ones can be far off."}, "notes": ["The gradients are for atoms at rest. Vzz is the tensor's principal value of largest size. A coupling is the size of eQVzz/h, for the isotope's tabulated quadrupole moment Q (Stone, IAEA, INDC(NDS)-0833, 2021)."], "structure": {"cell": {"a": 4.981}, "sites": [["Sr", "1a", 0, 0, 0], ["Mg", "3c", 0, 0.5, 0.5], ["Ni", "1b", 0.5, 0.5, 0.5]], "relaxed_in": "r²SCAN", "starting_structure": "a calculated one from the Alexandria database"}, "values": {"sites": {"Sr": {"Vzz_1e21_V_per_m2": 0.0}, "Mg": {"Vzz_1e21_V_per_m2": -2.89, "asymmetry": 0.0, "Vzz_axis": "along ⟨100⟩ (towards a neighbouring Ni)", "isotope": "25Mg", "quadrupole_coupling_size_MHz": 13.9, "highest_NQR_line_MHz": 4.17}, "Ni": {"Vzz_1e21_V_per_m2": 0.0}}}, "ground_state": {"method": "r²SCAN", "program": "dft", "energy_above_hull_meV_per_atom": 82, "magnetic_order": "none"}, "notes_on_the_results": {"notes": ["Among the atoms of Mg, Vzz lies along 3 different directions."]}, "run_times": {"this_property": ["r²SCAN single point with electric field gradients, 2 runs (5 atoms): 9 s (1,458 k-points) and 16 s (3,456 k-points) on 4 vCPUs (AMD EPYC)."]}}